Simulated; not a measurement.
{"formula": "LiCrUS4", "space_group": "Imma", "property": "magnetic ground state among collinear orders", "method": {"name": "r²SCAN", "program": "dft", "known_error": "On compounds of Ce, Yb and the actinides in our tests, it told rightly whether a magnet has a net moment or is an antiferromagnet in 29 of 41, and gave moments to 30 of 43 that have no magnetic order. Its competing phases and elements may have used any of our builds. Put on one zero, their energies agreed within 0.13 meV per atom in nine of ten, but about one magnetic run in fifty ended in another state."}, "notes": ["The moments are spins alone, and a site's is that within a sphere whose radius is about 0.4 of its atom's shortest bond.", "A label such as S1 counts that element's sites, in the structure's order.", "The values with spin–orbit coupling rest on a further run, with no atom moved and the spins started along c. All the others leave it out. A small change in an actinide's spin doesn't show that the coupling matters little.", "The polarisation is averaged over about 0.1 eV.", "A partly filled 5f shell has several states in r²SCAN, and a calculation can end in one that is up to 0.1 eV per atom above the lowest, with another gap and another ranking of the magnetic orders.", "The moments on uranium are the spins alone, without the orbital moment, which opposes the spin and is usually as large or larger. The real moments on uranium, and their order, may be quite different, or they may vanish.", "r²SCAN can give a metal moments that are too large, or that the real one lacks, and can choose the wrong order."], "caution": "Some of these results are doubtful; see the notes after them.", "values": {"magnetic_order": "ferromagnetic", "kind_of_order_is_decided_in_this_method": true, "net_moment_μB_per_formula_unit": 5.0, "magnetisation_T": 0.39, "site_moments_μB": {"Cr": 2.83, "U": 1.94, "S1": -0.09, "S2": -0.07}, "spin_polarisation_at_fermi_level_percent": 100, "whole_band_gap_of_the_insulating_spin_eV": 2.34, "with_spin_orbit": {"sizes_of_spin_moments_μB": {"Cr": 2.84, "U": 1.81}, "net_spin_moment_μB_per_formula_unit": 4.91}, "without_it_on_the_same_k_points": {"sizes_of_spin_moments_μB": {"Cr": 2.83, "U": 1.94}, "net_spin_moment_μB_per_formula_unit": 5.0}, "list_of_orders": [{"order": "parallel spins", "energy_meV_per_magnetic_atom": 0}, {"order": "spins opposed in none of the Cr–Cr pairs at 3.63 Å, 1/4 of the Cr–U pairs at 3.74 Å and half of the U–U pairs at 4.05 Å", "energy_meV_per_magnetic_atom": 17.6}, {"order": "spins opposed in half of the Cr–Cr pairs at 3.63 Å, 1/4 of the Cr–U pairs at 3.74 Å and half of the U–U pairs at 4.05 Å", "energy_meV_per_magnetic_atom": 20}, {"order": "spins opposed in all of the Cr–Cr pairs at 3.63 Å, half of the Cr–U pairs at 3.74 Å and none of the U–U pairs at 4.05 Å", "energy_meV_per_magnetic_atom": 37}, {"order": "Cr opposed to U (spins opposed in none of the Cr–Cr pairs at 3.63 Å, all of the Cr–U pairs at 3.74 Å and none of the U–U pairs at 4.05 Å)", "energy_meV_per_magnetic_atom": 66}]}, "structure": {"cell": {"a": 7.262, "b": 8.107, "c": 10.267}, "sites": [["Li", "4e", 0, 0.25, 0.6393], ["Cr", "4c", 0.25, 0.25, 0.25], ["U", "4a", 0, 0, 0], ["S", "8h", 0, 0.0451, 0.2583], ["S", "8i", 0.2448, 0.25, 0.0102]], "relaxed_in": "r²SCAN", "starting_structure": "a calculated one from the Alexandria database"}, "ground_state": {"method": "r²SCAN", "program": "dft", "energy_above_hull_meV_per_atom": 46}, "notes_on_the_results": {"notes": ["By their coarse meshes of k-points, the list's energies can be several meV off.", "This is the lowest state found from 11 collinear starts. The list's distances and energies, per Cr or U atom, are from rougher runs with fewer k-points, on the structure relaxed from parallel spins. With the full k-points, and relaxed only where that promised a gain, the best other state lies 17.6 meV per Cr or U atom higher. The gap depends on the magnetic order: on the k-points of the final runs in r²SCAN, an order with opposed spins at +17.6 meV per Cr or U atom has a gap of about 0.4 eV, where the given order has none. The list leaves out further states, from +29 up.", "It is a half-metal, with its gap in the minority spin. r²SCAN puts the filled 5f levels of uranium too high and the empty ones too low, which can close a gap, and then makes its magnetic order and spin polarisation unreliable.", "The ground state's bands, in r²SCAN, touch or overlap only slightly, and that functional can close a real gap.", "Spin–orbit coupling takes the ground state's density of states at the Fermi level from 0.03 to 0.10 per eV per atom."]}}